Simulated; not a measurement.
{"formula": "TlGaGeTe3", "space_group": "Cmcm", "property": "relaxed structure and formation energy", "method": {"name": "r²SCAN+rVV10", "program": "our DFT code"}, "notes": ["A learned potential took the relaxation's first steps, and DFT finished it. No distortion of lower symmetry was looked for, except any that an order of spins or orbitals brings, so the crystal may be unstable against one.", "The values with spin–orbit coupling rest on a further run, with no atom moved. All the others leave it out. In our tests on six compounds, our DFT code and VASP differed by 0.01 eV per atom on average in the coupling's effect on the formation energy.", "The hull is built from a list of measured and predicted phases of these elements, in the same method. Most of those were relaxed by a learned potential and then loosely by DFT, which in a few left the potential's cell as it was.", "Without spin–orbit coupling, which lowers free atoms of Tl, Pb, Bi and Po, the cohesive energy is too high.", "A label such as Te1 counts that element's sites, in the structure's order.", "Our list of phases has no other structure of this formula, so none was compared."], "caution": "Some of these results are doubtful; see the notes after them.", "values": {"formation_energy_eV_per_atom": -0.279, "energy_above_hull_meV_per_atom": 40, "cohesive_energy_eV_per_atom": 3.11, "band_gap_eV": 0.0, "states_at_fermi_level_per_eV_per_atom": 0.015, "unenhanced_sommerfeld_coefficient_mJ_per_K2_per_mol_of_atoms": 0.03, "density_g_per_cm3": 6.72, "volume_Å3_per_atom": 30.03, "magnetic_order": "none", "formation_energy_with_spin_orbit_eV_per_atom": -0.252, "band_gap_with_spin_orbit_eV": 0.0, "states_at_fermi_level_with_spin_orbit_per_eV_per_atom": 0.016, "dimensions_of_bonding": 3, "is_polar": false, "nearest_neighbours_Å": {"Ga–Te": 2.59, "Ge–Te": 2.97, "Tl–Te": 3.48}, "neighbours": {"Tl": "8 Te (4 at 3.48, 2 at 3.56 and 2 at 3.86 Å) and 2 Ga at 3.72 Å", "Ga": "4 Te (2 at 2.59 and 2 at 2.70 Å) [GaTe₄ tetrahedron, angles 105 to 115°]", "Ge": "6 Te (2 at 2.97 and 4 at 3.00 Å) [GeTe₆ octahedron]", "Te1": "2 Ga at 2.70 Å, 2 Ge at 2.97 Å and 2 Tl at 3.56 Å", "Te2": "1 Ga at 2.59 Å, 2 Ge at 3.00 Å and 3 Tl (2 at 3.48 and 1 at 3.86 Å)"}, "shortest_distances_of_other_pairs_Å": {"Ga–Ge": 3.58}, "lowest_mixture_of_other_formulas": [{"formula": "TlGaTe2", "space_group": "I4/mcm", "share_of_atoms": 0.667, "formation_energy_eV_per_atom": -0.443, "structure_is_from": "the Materials Project"}, {"formula": "GeTe", "space_group": "R-3m", "share_of_atoms": 0.333, "formation_energy_eV_per_atom": -0.069, "structure_is_from": "Alexandria"}], "energy_above_that_mixture_meV_per_atom": 40}, "structure": {"cell": {"a": 4.296, "b": 15.025, "c": 11.163}, "sites": [["Tl", "4c", 0, 0.2434, 0.25], ["Ga", "4c", 0, 0.5413, 0.25], ["Ge", "4a", 0, 0, 0], ["Te", "4c", 0, 0.9323, 0.25], ["Te", "8f", 0, 0.3664, 0.5539]], "relaxed_in": "r²SCAN+rVV10", "before_relaxation": {"source": "a calculated one from the Open Quantum Materials Database", "space_group": "Cmcm", "cell": {"a": 4.34, "b": 15.478, "c": 11.308}, "sites": [["Tl", "4c", 0, 0.2422, 0.25], ["Ga", "4c", 0, 0.5406, 0.25], ["Ge", "4a", 0, 0, 0], ["Te", "4c", 0, 0.9332, 0.25], ["Te", "8f", 0, 0.3689, 0.5542]]}}, "notes_on_the_results": {"notes": ["The states at the Fermi level are averaged over about 0.1 eV. The mesh of k-points doesn't resolve so few, so they and the Sommerfeld coefficient are only rough.", "Through its 8 Te, Tl shares faces with 2 Tl, edges with 4 Tl, 3 Ga and 6 Ge, and corners with 4 Ga and 4 Ge. Through its 4 Te, Ga shares edges with 3 Tl and 4 Ge, and corners with 4 Tl and 2 Ga (Ga–Te–Ga 105°). Through its 6 Te, Ge shares edges with 6 Tl, 4 Ga and 2 Ge, and corners with 4 Tl and 2 Ge (Ge–Te–Ge 140°).", "The formation energy is relative to hcp Tl, α-Ga, diamond Ge and trigonal Te.", "No moments survive from a start with parallel spins.", "It has no gap, as the valence and conduction bands overlap, by at least 0.04 eV.", "With spin–orbit coupling it has no gap, as the valence and conduction bands overlap by at least 0.04 eV. Without it there is none, as they overlap by at least 0.04 eV. The two overlaps come from different k-points, so a change in them needn't all be the coupling's.", "Its bands, in r²SCAN+rVV10, touch or overlap only slightly, and that functional can close a real gap."], "on_the_method": {"known_error": "On compounds with a large volume per atom in our tests, it missed measured formation enthalpies by 0.06 eV per atom and volumes by 1.7% on average. Its competing phases and elements may have used any of our builds. Put on one zero, their energies agreed within 0.13 meV per atom in nine of ten, but about one magnetic run in fifty ended in another state."}}, "run_times": {"relaxation_and_ground_state": ["The learned potential PET-MAD, first guess at the structure, which DFT may not use (12 atoms): 11 s on 4 vCPUs (Intel Xeon).", "Our DFT code, r²SCAN+rVV10 single point, 2 runs (12 atoms): 23 s (96 k-points, light settings) and 28 s (24 k-points, spin-polarised) on 4 vCPUs (Intel Xeon).", "Our DFT code, r²SCAN+rVV10 single point (12 atoms, 96 k-points, spin-polarised, light settings): 10 s on 16 vCPUs (Intel Xeon).", "Our DFT code, r²SCAN+rVV10 relaxation, 3 runs (12 atoms): from 20 s (288 k-points, 4 steps) to 23 s (120 k-points, 6 steps) on 16 vCPUs (Intel Xeon), summing to 65 s.", "Our DFT code, r²SCAN+rVV10 single point with band energies, 4 runs (12 atoms, 144 k-points): from 9 s (bands at 37 k-points) to 83 s (bands at 399 k-points) on 16 vCPUs (Intel Xeon), summing to 2.2 min.", "Our DFT code, r²SCAN+rVV10 single point with density of states (12 atoms, 81 k-points, 648-point k-mesh for the density of states): 32 s on 16 vCPUs (Intel Xeon).", "Our DFT code, r²SCAN+rVV10+SOC single point with density of states (12 atoms, 81 k-points, 648-point k-mesh for the density of states): 6.0 min on 16 vCPUs (Intel Xeon).", "Our DFT code, r²SCAN+rVV10+SOC single point with band energies (12 atoms, 81 k-points, bands at 13 k-points): 30 s on 16 vCPUs (Intel Xeon).", "Together these used 2.8 vCPU-hours."]}}